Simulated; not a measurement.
{"material": "amorphous SiO₂/largely crystalline HfO₂ with an oxide layer of 75% Ba and 25% La", "family": "dipole layers between amorphous silica and largely crystalline hafnia", "design": {"dopant": "Ba", "codopant": "La", "share": 25}, "added_cations_1e14_per_cm2": {"Ba": 5.44, "La": 1.81}, "method": "Learned potentials made this structure. NEP89 quenched the two films, and PET-MAD relaxed them, and then, with every mass set to 25 u, melted the middle of the stack at 5000 K, held it at 3200 K for 4.5 ps, cooled it to 1400 K in 9 ps and then to 100 K, and relaxed it. r²SCAN at 500 eV (PAW, Γ point, dipole correction) then relaxed it for up to 12 steps, towards 0.12 eV/Å. Atoms tagged 0 stayed where the potentials put them, and those tagged 2 moved as one body. The undoped stacks' and crystalline oxides' values were calculated beforehand in the DFT code, with the same PAW files. A threshold shift is the vacuum step of a blank, which is the same stack with a layer of HfO₂, less this stack's.", "check_against_measurements": "This method missed its check: for six elements, differences between mean shifts were 0.32 V off, where 0.25 was allowed and predicting no change gives 0.44. That supports a large change's direction, and not its size. The other quantities are unchecked. No measured shift was compared for Ba.", "limits": "There is no silicon channel, gate metal or fixed charge, and the layer was put at the interface by hand. The potentials have no explicit long-range electrostatics. PET-MAD's energies favour large dipoles more than r²SCAN's do, so it probably exaggerates differences between layers. The slab's free faces can set its gap. The melt's height is fixed by an assumed volume for each oxide, which the added thickness mostly repeats.", "note": "This is one small glass. Its step scatters from glass to glass by 0.6 to 1.2 V, depending on the layer, so only the mean of many is a prediction. A state's shares are as the DFT code divides it among the atoms, and another division would give other shares.", "zero_of_the_shifts": "The blank only adds HfO₂ to HfO₂, which should shift nothing, yet its vacuum step lies 0.26 ± 0.05 V from that of the stack with no layer, for an unknown cause. So the zero of these shifts is unsure by about that much, and those from the blank were mostly more negative than the measured ones.", "threshold_shift_of_all_cells_V": {"mean": -1.266, "standard_error": 0.076, "cells": 128, "mean_from_the_stack_with_no_layer": -1.001}, "r2SCAN": {"vacuum_step_hafnia_less_silica_eV": -0.715, "slab_gap_eV": 4.195, "highest_filled_state_shares": {"O": 0.87, "Si": 0.01, "Hf": 0.01, "Ba": 0.02, "La": 0.09}, "lowest_empty_state_shares": {"O": 0.4, "Si": 0.01, "Hf": 0.58, "Ba": 0.0, "La": 0.0}, "threshold_shift_V": -0.551, "largest_force_left_eV_per_angstrom": 2.157, "dopants": {"Ba": {"effective_coordination_number": 4.68, "oxygen_bond_angstrom": 2.634, "share_of_its_oxygens_on_Si": 0.62, "share_of_its_oxygens_on_Hf": 0.46}, "La": {"effective_coordination_number": 5.99, "oxygen_bond_angstrom": 2.439, "share_of_its_oxygens_on_Si": 0.18, "share_of_its_oxygens_on_Hf": 0.82}}, "Si_O_Si_bridges": 42, "oxygens_on_one_Si": 12, "O_O_bonds": 0}, "structure_from_the_learned_potentials": {"cell_angstrom": [10.5, 10.5, 30.0], "elements": "O O Si O O O O O O Si Si O Si Si Si O O O Si O O O Si O O O Si Si O O Si O O O Si O Si O O Si O O O O O Si O Si O Si Si O O Si Si Si O O O O O Si O O O O Si Si O O O O Hf O O Hf Hf O O Hf O O O Hf O O O O O O O O O Hf O O O Hf Hf O O Hf O Hf O O Hf O Hf O Hf O O O Hf O Hf Hf O O O O O Hf Hf O Hf Hf Hf Hf O O O O O O Hf O O O O Hf O O O Ba O La La O Ba O O Ba Ba Ba O O Ba O O", "tags": "01111011100000101111101111100001011011100010001001100011011011101101010121122121111122211211222211222111122221212111122222112112111111221122222211111111111111111", "positions_angstrom": [[4.499, 5.243, 8.207], [1.869, 2.53, 10.002], [6.045, 6.42, 13.766], [7.309, 7.592, 13.556], [2.833, 8.342, 12.006], [5.368, 9.921, 8.036], [2.877, 5.558, 12.162], [9.545, 0.228, 9.993], [7.672, 7.028, 11.111], [0.792, 3.009, 8.857], [7.914, 2.068, 6.583], [8.447, 5.785, 8.716], [2.76, 0.124, 5.842], [0.438, 2.083, 6.072], [7.836, 7.071, 9.491], [2.792, 8.955, 5.429], [0.033, 1.836, 11.886], [8.942, 8.288, 9.309], [9.138, 10.132, 15.92], [8.488, 9.062, 17.049], [0.921, 8.984, 10.311], [0.823, 3.657, 5.688], [3.649, 6.932, 11.78], [6.033, 1.006, 10.055], [9.324, 8.828, 11.901], [8.015, 1.703, 11.491], [1.606, 1.926, 11.54], [3.788, 9.513, 8.23], [1.086, 4.467, 8.138], [6.609, 2.054, 5.578], [2.963, 7.455, 6.26], [6.305, 7.252, 8.942], [4.731, 3.863, 5.952], [6.461, 4.906, 13.643], [5.227, 6.095, 9.444], [4.02, 1.155, 5.424], [1.912, 4.561, 13.044], [7.749, 10.405, 15.053], [4.974, 7.059, 12.684], [8.201, 5.135, 7.259], [9.337, 1.757, 5.83], [6.716, 5.608, 6.69], [0.387, 4.88, 12.964], [8.079, 3.522, 7.287], [2.84, 0.066, 7.462], [6.01, 0.874, 8.452], [5.927, 5.026, 10.364], [5.057, 2.26, 6.11], [9.622, 5.495, 6.489], [9.425, 1.672, 10.691], [6.666, 0.741, 11.577], [3.342, 8.028, 7.737], [1.396, 0.926, 5.382], [5.08, 5.308, 6.677], [2.335, 9.47, 10.94], [1.899, 3.584, 15.828], [7.493, 1.018, 7.773], [2.239, 0.441, 11.672], [0.312, 3.535, 15.845], [1.676, 6.366, 6.277], [3.997, 6.852, 10.214], [7.808, 8.26, 12.149], [9.835, 2.857, 9.648], [4.261, 6.503, 5.879], [3.456, 9.669, 9.806], [2.687, 2.2, 15.848], [0.707, 5.04, 6.626], [9.814, 9.171, 10.368], [0.707, 1.94, 7.654], [9.006, 2.196, 20.005], [5.08, 1.998, 7.723], [6.901, 9.623, 11.826], [9.088, 4.775, 23.079], [5.274, 7.648, 20.656], [4.999, 7.821, 17.738], [3.836, 2.188, 24.184], [7.336, 2.189, 24.186], [3.764, 2.809, 19.204], [5.585, 6.137, 24.559], [9.113, 8.921, 19.16], [5.615, 10.325, 21.0], [7.37, 5.058, 18.882], [7.312, 7.77, 19.061], [7.038, 0.75, 17.058], [0.332, 8.911, 22.803], [9.089, 3.332, 24.608], [3.836, 8.91, 22.8], [2.625, 7.61, 16.221], [6.809, 2.58, 17.745], [3.84, 6.189, 22.601], [9.068, 5.097, 20.992], [10.297, 7.478, 18.567], [7.33, 8.909, 22.801], [9.08, 10.023, 23.086], [7.334, 6.19, 22.601], [9.081, 0.889, 24.558], [2.123, 4.9, 20.911], [0.212, 6.413, 20.338], [5.584, 10.027, 23.089], [7.34, 3.66, 22.792], [2.085, 3.33, 24.602], [0.271, 1.019, 20.323], [0.133, 10.235, 18.862], [7.43, 1.161, 20.555], [9.104, 7.607, 20.781], [0.336, 6.191, 22.599], [5.588, 4.777, 23.077], [5.585, 0.892, 24.565], [0.333, 7.434, 24.189], [5.32, 0.61, 16.17], [3.834, 7.435, 24.189], [7.171, 10.403, 18.916], [9.08, 8.578, 24.613], [5.877, 2.354, 20.35], [2.127, 4.052, 19.026], [1.96, 7.514, 20.454], [7.446, 6.272, 20.531], [0.334, 2.187, 24.183], [2.084, 6.135, 24.555], [3.838, 3.659, 22.791], [2.084, 0.888, 24.556], [0.332, 0.94, 22.6], [5.387, 4.817, 17.056], [5.585, 8.992, 19.278], [7.331, 7.434, 24.19], [9.074, 1.135, 16.712], [5.594, 3.96, 18.995], [2.084, 10.022, 23.084], [3.937, 6.371, 16.897], [3.615, 6.541, 20.619], [0.366, 5.018, 18.834], [2.153, 0.398, 20.884], [8.651, 5.114, 16.207], [2.543, 4.501, 14.542], [3.842, 0.94, 22.602], [2.084, 8.578, 24.612], [4.016, 1.122, 20.398], [5.622, 5.031, 20.861], [7.332, 0.94, 22.602], [0.336, 3.66, 22.789], [5.581, 8.581, 24.618], [2.088, 4.774, 23.077], [9.084, 6.137, 24.557], [5.587, 3.334, 24.604], [0.044, 9.6, 15.439], [5.046, 3.028, 15.227], [4.116, 10.345, 18.899], [7.224, 6.57, 16.974], [9.286, 3.467, 17.914], [5.414, 6.835, 15.211], [8.934, 3.752, 14.014], [5.646, 1.33, 12.627], [1.039, 2.378, 19.021], [4.591, 3.194, 10.838], [0.299, 6.898, 16.11], [5.309, 9.58, 14.308], [2.347, 3.015, 12.468], [3.778, 5.553, 18.888], [2.109, 10.415, 17.082], [9.053, 10.261, 20.946], [2.444, 4.622, 17.006]]}, "structure_after_r2SCAN": {"cell_angstrom": [10.5, 10.5, 30.0], "elements": "O O Si O O O O O O Si Si O Si Si Si O O O Si O O O Si O O O Si Si O O Si O O O Si O Si O O Si O O O O O Si O Si O Si Si O O Si Si Si O O O O O Si O O O O Si Si O O O O Hf O O Hf Hf O O Hf O O O Hf O O O O O O O O O Hf O O O Hf Hf O O Hf O Hf O O Hf O Hf O Hf O O O Hf O Hf Hf O O O O O Hf Hf O Hf Hf Hf Hf O O O O O O Hf O O O O Hf O O O Ba O La La O Ba O O Ba Ba Ba O O Ba O O", "tags": "01111011100000101111101111100001011011100010001001100011011011101101010121122121111122211211222211222111122221212111122222112112111111221122222211111111111111111", "positions_angstrom": [[4.499, 5.243, 8.207], [1.871, 2.581, 10.013], [6.034, 6.726, 13.877], [7.357, 7.708, 13.523], [2.754, 8.359, 11.958], [5.368, 9.921, 8.036], [2.831, 5.63, 12.201], [9.514, 0.265, 9.968], [7.683, 7.077, 11.098], [0.792, 3.009, 8.857], [7.914, 2.068, 6.583], [8.447, 5.785, 8.716], [2.76, 0.124, 5.842], [0.438, 2.083, 6.072], [7.838, 7.086, 9.48], [2.792, 8.955, 5.429], [0.047, 1.842, 11.861], [8.945, 8.306, 9.273], [9.29, 10.806, 15.57], [8.622, 10.366, 17.135], [0.935, 9.081, 10.212], [0.823, 3.657, 5.688], [3.628, 6.993, 11.808], [5.981, 1.057, 10.049], [9.402, 8.824, 11.85], [7.994, 1.777, 11.406], [1.62, 1.985, 11.541], [3.788, 9.513, 8.23], [1.086, 4.467, 8.138], [6.609, 2.054, 5.578], [2.963, 7.455, 6.26], [6.307, 7.254, 8.922], [4.731, 3.863, 5.952], [6.345, 5.162, 13.928], [5.261, 6.068, 9.439], [4.02, 1.155, 5.424], [1.875, 4.63, 13.094], [8.159, 10.338, 14.493], [4.912, 7.157, 12.766], [8.201, 5.135, 7.259], [9.337, 1.757, 5.83], [6.716, 5.608, 6.69], [0.339, 4.884, 13.032], [8.079, 3.522, 7.287], [2.84, 0.066, 7.462], [6.01, 0.874, 8.452], [6.057, 5.011, 10.289], [5.057, 2.26, 6.11], [9.622, 5.495, 6.489], [9.43, 1.712, 10.681], [6.707, 0.752, 11.506], [3.342, 8.028, 7.737], [1.396, 0.926, 5.382], [5.08, 5.308, 6.677], [2.328, 9.53, 10.913], [2.05, 4.311, 16.12], [7.493, 1.018, 7.773], [2.274, 0.499, 11.65], [0.485, 4.548, 16.343], [1.676, 6.366, 6.277], [4.067, 6.811, 10.272], [7.865, 8.336, 12.106], [9.835, 2.885, 9.622], [4.261, 6.503, 5.879], [3.48, 9.664, 9.803], [2.708, 2.906, 16.441], [0.707, 5.04, 6.626], [9.827, 9.213, 10.311], [0.707, 1.94, 7.654], [9.271, 3.418, 20.341], [5.08, 1.998, 7.723], [6.972, 9.652, 11.688], [9.404, 5.992, 23.216], [5.556, 8.845, 20.684], [5.344, 8.964, 17.69], [4.152, 3.405, 24.321], [7.652, 3.406, 24.323], [4.111, 4.014, 19.358], [5.901, 7.354, 24.696], [9.389, 10.141, 19.283], [5.9, 11.47, 21.104], [7.734, 6.217, 19.072], [7.64, 8.901, 19.14], [7.64, 1.774, 17.232], [0.648, 10.129, 22.94], [9.405, 4.55, 24.745], [4.152, 10.128, 22.937], [2.886, 8.588, 16.332], [7.274, 3.58, 18.061], [4.156, 7.406, 22.738], [9.444, 6.326, 21.076], [10.75, 8.868, 18.67], [7.646, 10.127, 22.938], [9.397, 11.241, 23.223], [7.65, 7.408, 22.738], [9.398, 2.106, 24.696], [2.437, 6.145, 21.045], [0.581, 7.693, 20.458], [5.9, 11.244, 23.226], [7.656, 4.878, 22.93], [2.401, 4.547, 24.739], [0.529, 2.255, 20.523], [0.13, 11.723, 18.867], [7.714, 2.296, 20.714], [9.432, 8.826, 20.881], [0.652, 7.408, 22.736], [5.905, 5.994, 23.214], [5.901, 2.109, 24.702], [0.649, 8.651, 24.326], [6.052, 1.515, 16.259], [4.15, 8.652, 24.326], [7.526, 11.5, 19.118], [9.396, 9.796, 24.75], [6.145, 3.487, 20.624], [2.49, 5.269, 19.169], [2.269, 8.822, 20.681], [7.798, 7.488, 20.662], [0.65, 3.405, 24.32], [2.4, 7.352, 24.692], [4.154, 4.876, 22.928], [2.4, 2.106, 24.693], [0.648, 2.157, 22.737], [5.696, 5.875, 17.452], [5.885, 10.147, 19.29], [7.647, 8.652, 24.327], [9.111, 2.053, 15.805], [6.017, 5.04, 19.288], [2.4, 11.239, 23.221], [4.212, 7.411, 17.024], [3.885, 7.783, 20.768], [0.803, 6.389, 18.863], [2.433, 1.549, 20.979], [8.863, 6.169, 16.404], [2.565, 4.711, 14.57], [4.158, 2.157, 22.739], [2.4, 9.795, 24.749], [4.305, 2.248, 20.509], [5.931, 6.245, 20.986], [7.648, 2.158, 22.74], [0.652, 4.877, 22.926], [5.897, 9.799, 24.755], [2.404, 5.991, 23.214], [9.401, 7.354, 24.694], [5.903, 4.552, 24.741], [0.281, 10.245, 15.574], [5.077, 3.878, 15.98], [4.42, 11.504, 18.975], [7.466, 7.632, 17.07], [9.623, 4.791, 18.376], [5.518, 7.392, 15.287], [9.011, 4.16, 14.526], [5.738, 1.274, 12.645], [1.258, 3.742, 19.4], [4.854, 3.425, 11.534], [0.599, 7.69, 16.192], [5.698, 10.16, 14.578], [2.306, 3.083, 12.528], [3.864, 6.897, 18.986], [2.162, 11.011, 17.354], [9.367, 11.433, 21.101], [2.867, 5.507, 16.999]]}, "run_times": ["melt and quench of 2 cells with the learned potential PET-MAD, 64 runs (161 atoms): 2,527 to 5,559 s each on 4 vCPUs (AMD EPYC, Intel Xeon).", "r²SCAN relaxation, 128 runs (161 atoms): 138 to 1,475 s each on 16 vCPUs (AMD EPYC, Intel Xeon).", "HSE06 single point, 4 runs (161 atoms): 414 to 770 s each on 16 vCPUs (AMD EPYC, Intel Xeon)."]}